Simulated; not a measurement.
{"formula": "C8H12CdN8O4", "space_group": "P2_1/c", "property": "electric field gradients and quadrupole couplings", "method": {"name": "r²SCAN+rVV10", "program": "dft", "known_error": "In our tests on 74 crystals, 83 quadrupole couplings of various elements lay typically 10% from the measured ones, and within 25% four times in five, though small ones can be far off."}, "notes": ["The gradients are for atoms at rest. Vzz is the tensor's principal value of largest size. A coupling is the size of eQVzz/h, for the isotope's tabulated quadrupole moment Q (Stone, IAEA, INDC(NDS)-0833, 2021). A site's number counts its element's sites in the structure's order.", "Our tests had no ²H, and no ¹⁴N in a molecule. Where water or a CH₃, NH₃ or NH₄ group turns, a measured coupling is an average, and can be far smaller.", "The remaining notes are on the crystal's structure and ground state.", "The gap in r²SCAN+rVV10 is typically 20 to 30% too narrow, by our tests."], "caution": "Some of these results are doubtful; see the notes after them.", "values": {"sites": {"Cd": {"Vzz_1e21_V_per_m2": 7.35, "asymmetry": 0.92}, "C1": {"Vzz_1e21_V_per_m2": -1.77, "asymmetry": 0.8}, "C2": {"Vzz_1e21_V_per_m2": 3.05, "asymmetry": 0.15}, "C3": {"Vzz_1e21_V_per_m2": 2.3, "asymmetry": 0.7}, "C4": {"Vzz_1e21_V_per_m2": 2.86, "asymmetry": 0.15}, "O1": {"Vzz_1e21_V_per_m2": -14.5, "asymmetry": 0.78, "isotope": "17O", "quadrupole_coupling_size_MHz": 8.95, "highest_NQR_line_MHz": 2.45}, "O2": {"Vzz_1e21_V_per_m2": -10.6, "asymmetry": 0.87, "isotope": "17O", "quadrupole_coupling_size_MHz": 6.53, "highest_NQR_line_MHz": 1.77}, "N1": {"Vzz_1e21_V_per_m2": -8.86, "asymmetry": 0.49, "Vzz_axis": "at 54° to its shortest bond (to N)", "isotope": "14N", "quadrupole_coupling_size_MHz": 4.38, "highest_NQR_line_MHz": 3.82}, "N2": {"Vzz_1e21_V_per_m2": -7.8, "asymmetry": 0.51, "Vzz_axis": "at 65° to its shortest bond (to N)", "isotope": "14N", "quadrupole_coupling_size_MHz": 3.85, "highest_NQR_line_MHz": 3.38}, "N3": {"Vzz_1e21_V_per_m2": -6.46, "asymmetry": 0.97, "Vzz_axis": "at 53° to its shortest bond (to N)", "isotope": "14N", "quadrupole_coupling_size_MHz": 3.19, "highest_NQR_line_MHz": 3.17}, "N4": {"Vzz_1e21_V_per_m2": -7.56, "asymmetry": 0.61, "Vzz_axis": "at 39° to its shortest bond (to C)", "isotope": "14N", "quadrupole_coupling_size_MHz": 3.74, "highest_NQR_line_MHz": 3.37}, "H1": {"Vzz_1e21_V_per_m2": 2.8, "asymmetry": 0.05, "isotope": "2H", "quadrupole_coupling_size_MHz": 0.194, "highest_NQR_line_MHz": 0.148}, "H2": {"Vzz_1e21_V_per_m2": 4.23, "asymmetry": 0.09, "isotope": "2H", "quadrupole_coupling_size_MHz": 0.292, "highest_NQR_line_MHz": 0.226}, "H3": {"Vzz_1e21_V_per_m2": 2.72, "asymmetry": 0.1, "isotope": "2H", "quadrupole_coupling_size_MHz": 0.188, "highest_NQR_line_MHz": 0.146}, "H4": {"Vzz_1e21_V_per_m2": 2.87, "asymmetry": 0.06, "isotope": "2H", "quadrupole_coupling_size_MHz": 0.199, "highest_NQR_line_MHz": 0.152}, "H5": {"Vzz_1e21_V_per_m2": 3.43, "asymmetry": 0.13, "isotope": "2H", "quadrupole_coupling_size_MHz": 0.237, "highest_NQR_line_MHz": 0.186}, "H6": {"Vzz_1e21_V_per_m2": 2.81, "asymmetry": 0.13, "isotope": "2H", "quadrupole_coupling_size_MHz": 0.194, "highest_NQR_line_MHz": 0.152}}}, "structure": {"cell": {"a": 4.751, "b": 10.986, "c": 12.325, "beta": 102.4}, "sites": [["Cd", "2a", 0, 0, 0], ["C", "4e", 0.2636, 0.0664, 0.6856], ["C", "4e", 0.2854, 0.0882, 0.4883], ["C", "4e", 0.3877, 0.0333, 0.5916], ["C", "4e", 0.3972, 0.0553, 0.3977], ["O", "4e", 0.2755, 0.6744, 0.5322], ["O", "4e", 0.3304, 0.14, 0.0929], ["N", "4e", 0.0323, 0.1637, 0.7886], ["N", "4e", 0.1229, 0.1709, 0.6941], ["N", "4e", 0.1166, 0.0587, 0.8355], ["N", "4e", 0.2626, 0.5047, 0.2736], ["H", "4e", 0.1135, 0.1548, 0.4787], ["H", "4e", 0.3069, 0.7057, 0.607], ["H", "4e", 0.2318, 0.2043, 0.1284], ["H", "4e", 0.312, 0.0973, 0.3177], ["H", "4e", 0.4496, 0.683, 0.5022], ["H", "4e", 0.4832, 0.1027, 0.1516]], "relaxed_in": "r²SCAN+rVV10", "starting_structure": "a measured one from the Crystallography Open Database"}, "ground_state": {"method": "r²SCAN+rVV10", "program": "dft", "energy_above_hull_meV_per_atom": 205, "magnetic_order": "none"}, "notes_on_the_results": {"notes": ["By Löwdin's projections, N1's p orbital along the axis of Vzz holds 1.48 electrons, and the two across it 1.07 each on average; N2's p orbital along the axis of Vzz holds 1.51 electrons, and the two across it 1.14 each on average; N4's p orbital along the axis of Vzz holds 1.51 electrons, and the two across it 1.15 each on average. These counts move charge from anions to cations, so they compare only between sites with like neighbours, and to about 0.03 electron. In our tests such counts followed large changes of a gradient, but not always those of about 10%.", "Where the asymmetry is near 1, Vzz's sign and axis say little.", "The remaining notes are on the crystal's structure and ground state.", "Its volume ends 10% smaller and its cell's a ends 11% shorter than in the measured structure from which it began. The calculation leaves out thermal and zero-point expansion."]}, "run_times": {"this_property": ["r²SCAN+rVV10 single point with electric field gradients (66 atoms, 72 k-points): 25 s on 16 vCPUs (AMD EPYC).", "r²SCAN+rVV10 single point (66 atoms, 72 k-points): 42 s on 16 vCPUs (AMD EPYC).", "Together these used 18 vCPU-minutes."]}}